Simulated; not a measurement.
{"formula": "PaOBr3", "space_group": "C2/m", "property": "phonon spectrum", "method": {"name": "harmonic phonons by finite displacements in r²SCAN+rVV10", "program": "The DFT code for the forces and phonopy 4.13 for the interpolation, with our own scripts for the force constants and sums", "known_error": "In our tests of r²SCAN on insulators without moments, the highest optical frequency at Γ, without any longitudinal shift, was typically 1.3% from the measured one (91 crystals) and the entropy at 298 K 1.2% (62), with nine in ten within about 6 and 4%, but one soft polar mode was 30% too low."}, "notes": ["The force constants are from frozen waves at 6 distinct wavevectors, on a superlattice that is at least 7 Å across.", "The LO–TO splitting is from Born charges and ε∞ found by perturbation theory with r²SCAN.", "The sums over the modes are given whether or not the crystal survives to each temperature, and leave out anharmonicity and thermal expansion.", "An instability between the calculated wavevectors could be missed, as could a weak one to a uniform strain.", "The Debye temperature is that of a Debye spectrum with the same mean frequency, and can lie far from the usual one, which rests on the sound waves.", "The dispersion's lines are in the reciprocal axes of the conventional cell, and run from Γ up to the wave that doubles the primitive cell. A point with * is interpolated, which is least sure for the lowest branches, and can make a real mode imaginary. At ζ = 0 the longitudinal modes have their shift for that direction. On a superlattice under 10 Å across, a low mode with * can be off by half or more, as one was in our test of HfVGe. Here the interpolation may well make the lowest modes too soft.", "Wavevectors q are in the reciprocal axes of the conventional cell.", "The vibrations are calculated without spin–orbit coupling, which can shift them with such heavy atoms.", "The remaining notes are on the crystal's structure and ground state.", "Few compounds of Pa have been made, so a missing competing phase is likelier than usual.", "Where empty 5f levels set the gap, that in r²SCAN+rVV10 can be far narrower than a hybrid functional's, and we haven't tested it against measurement.", "With spin–orbit coupling a gap in r²SCAN+rVV10 is usually too narrow, so it needn't be nearer the real one than the gap without."], "caution": "Some of these results are doubtful; see the notes after them.", "structure": {"cell": {"a": 16.901, "b": 3.992, "c": 9.716, "beta": 118.69}, "sites": [["Pa", "4i", 0.2123, 0, 0.3144], ["O", "4i", 0.2704, 0, 0.585], ["Br", "4i", 0.0403, 0, 0.2492], ["Br", "4i", 0.3796, 0, 0.356], ["Br", "4i", 0.3332, 0, 0.935]], "relaxed_in": "r²SCAN+rVV10", "starting_structure": "a measured one from the Crystallography Open Database"}, "values": {"has_imaginary_modes": false, "highest_frequency_cm-1": 642, "optical_frequencies_at_gamma_cm-1": [27, 38, 49, 52, 57, 60, 60, 63, 69, 75, 76, 79, 92, 102, 116, 136, 167, 193, 199, 215, 230, 240, 283, 340, 474, 481, 583], "frequencies_at_zone_boundary_cm-1": {"q = (1, 0, 1/2)": [11, 18, 22, 31, 39, 50, 53, 56, 56, 59, 64, 68, 71, 75, 84, 94, 102, 116, 136, 175, 188, 194, 212, 239, 248, 295, 340, 474, 494, 583], "q = (0, 0, 1/2)": [13, 18, 26, 30, 43, 46, 48, 56, 56, 60, 62, 64, 73, 76, 83, 93, 102, 115, 137, 179, 198, 201, 215, 231, 239, 284, 340, 475, 534, 583], "q = (1, 0, 0)": [17, 18, 24, 33, 43, 43, 51, 54, 56, 63, 64, 67, 72, 78, 83, 92, 102, 115, 137, 170, 194, 194, 212, 239, 246, 297, 340, 474, 491, 583], "q = (1/2, 1/2, 1/2)": [46, 52, 52, 53, 53, 56, 62, 66, 72, 72, 73, 76, 85, 85, 109, 111, 147, 147, 192, 195, 203, 203, 217, 218, 238, 242, 346, 346, 640, 642], "q = (1/2, 1/2, 0)": [48, 48, 52, 54, 55, 56, 62, 66, 70, 71, 74, 76, 85, 85, 110, 111, 147, 147, 192, 194, 204, 204, 217, 217, 240, 241, 346, 346, 639, 642]}, "dispersion_cm-1": {"(ζ, 0, 0)": {"ζ = 0": [0, 0, 0, 27, 38, 49, 52, 57, 60, 60, 63, 69, 75, 76, 79, 92, 102, 116, 136, 169, 193, 199, 215, 239, 240, 299, 340, 474, 486, 583], "ζ = 1/2*": [12, 12, 20, 26, 40, 49, 50, 55, 59, 61, 63, 67, 74, 77, 82, 92, 102, 115, 137, 169, 191, 198, 214, 238, 243, 298, 340, 474, 489, 583], "ζ = 1": [17, 18, 24, 33, 43, 43, 51, 54, 56, 63, 64, 67, 72, 78, 83, 92, 102, 115, 137, 170, 194, 194, 212, 239, 246, 297, 340, 474, 491, 583]}, "(0, ζ, 0)": {"ζ = 0": [0, 0, 0, 27, 38, 49, 52, 57, 60, 61, 65, 69, 75, 76, 79, 102, 112, 116, 136, 167, 193, 199, 215, 230, 240, 283, 474, 481, 505, 583], "ζ = 1/2*": [45, 52, 53, 54, 54, 55, 60, 67, 71, 71, 72, 77, 84, 86, 110, 111, 147, 147, 192, 195, 204, 204, 217, 217, 239, 242, 346, 347, 640, 641], "ζ = 1": [17, 18, 24, 33, 43, 43, 51, 54, 56, 63, 64, 67, 72, 78, 83, 92, 102, 115, 137, 170, 194, 194, 212, 239, 246, 297, 340, 474, 491, 583]}, "(0, 0, ζ)": {"ζ = 0": [0, 0, 0, 27, 38, 49, 52, 57, 60, 61, 63, 69, 75, 76, 80, 92, 102, 116, 136, 182, 193, 201, 215, 231, 240, 284, 340, 474, 536, 583], "ζ = 1/4*": [9, 11, 20, 27, 39, 49, 50, 56, 58, 60, 63, 67, 74, 76, 82, 93, 102, 115, 137, 180, 195, 201, 215, 231, 239, 284, 340, 474, 535, 583], "ζ = 1/2": [13, 18, 26, 30, 43, 46, 48, 56, 56, 60, 62, 64, 73, 76, 83, 93, 102, 115, 137, 179, 198, 201, 215, 231, 239, 284, 340, 475, 534, 583]}}, "density_of_states": {"bin_width_cm-1": 40, "percent_of_modes": [7, 36, 11, 6, 12, 9, 3, 1, 2, 3, 1, 1, 1, 1, 1, 3, 1]}, "mean_frequency_cm-1": 164, "mean_frequency_by_element_cm-1": {"Pa": 129, "O": 389, "Br": 101}, "debye_temperature_of_the_mean_frequency_K": 315, "widest_gap_cm-1": 39, "branch_groups": [{"branches": 26, "range_cm-1": [0, 301], "kinetic_energy_percent": {"Br": 69, "Pa": 23}}, {"branches": 4, "range_cm-1": [340, 642], "kinetic_energy_percent": {"O": 97}}], "zero_point_energy_meV_per_atom": 30.6, "vibrational_free_energy_meV_per_atom": {"50 K": 29, "100 K": 22, "200 K": -5, "298 K": -42, "600 K": -199, "1000 K": -466}, "vibrational_entropy_J_per_K_mol_atoms": {"50 K": 8.6, "100 K": 18.5, "200 K": 32.0, "298 K": 40.9, "600 K": 57.5, "1000 K": 70.1}, "isochoric_heat_capacity_J_per_K_mol_atoms": {"50 K": 11.3, "100 K": 17.1, "200 K": 21.4, "298 K": 23.0, "600 K": 24.4, "1000 K": 24.7}, "isochoric_specific_heat_at_298_K_J_per_g_K": 0.236, "mean_on_site_force_constant_N_per_m": {"Pa": 328, "O": 171, "Br": 69}, "rms_displacement_along_one_axis_at_298_K_Å": null, "rms_displacement_along_one_axis_at_0_K_Å": null, "rms_displacement_by_axis_at_298_K_Å": null}, "ground_state": {"method": "r²SCAN+rVV10", "program": "dft", "energy_above_hull_meV_per_atom": 0, "magnetic_order": "none"}, "notes_on_the_results": {"notes": ["No mode is imaginary at the wavevectors that were calculated. Between them the interpolation dips to 12i cm⁻¹ in a few modes, which is probably its own error. Calculated directly at q = (1/8, 1/8, 0), where it gave 11i, the lowest mode is 12 cm⁻¹.", "The optical frequencies at Γ are without the shift of the longitudinal modes, which takes none above the highest.", "The zone's boundary is listed only where a wave doubles the cell. The softest mode there has 50% of its kinetic energy on Pa and 46% on Br, and moves the atoms mostly along b.", "The displacements are unsettled and may be far off, and the sums at 50 to 200 K are less sure than the rest, since they rest on the longest waves, which the interpolation makes too soft.", "The remaining notes are on the crystal's structure and ground state.", "The crystal's relaxation moved far from the starting structure."]}, "run_times": {"this_property": ["r²SCAN+rVV10 single point (10 atoms, 96 k-points): 2.5 min on 4 vCPUs (AMD EPYC).", "r²SCAN+rVV10 single point, 98 runs: from 95 s (10 atoms, 96 k-points) to 24 min (80 atoms, 16 k-points) on 16 vCPUs, summing to 9.7 h.", "r²SCAN DFPT permittivity and Born charges with their ground state (10 atoms, 60 k-points, 80-point k-mesh for the field's response in a reduced basis, 240-point k-mesh for the sum of the electric susceptibility): 2.2 min on 16 vCPUs (AMD EPYC).", "phonopy, phonon spectrum and thermal properties from given force constants (10 atoms): 4 s on 4 vCPUs (AMD EPYC).", "phonopy, phonon density of states from given force constants (10 atoms): 3 s on 4 vCPUs (AMD EPYC).", "phonopy, phonon dispersion from given force constants (10 atoms): 2 s on 4 vCPUs (AMD EPYC).", "Together these used 156 vCPU-hours."]}}